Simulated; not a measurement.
{"formula": "Bi2WO6", "space_group": "C2/m", "property": "surface energy and band edges", "of": {"face": "(0 0 1)", "termination": "Bi, with O at 0.39 Å beneath it as cut"}, "method": {"name": "r²SCAN on a slab, with HSE06 for the band edges that are marked so", "program": "dft", "known_error": "In our tests on ten faces, ionisation energies were on average 0.4 eV off in HSE06 and 0.8 in r²SCAN, and up to 1.1 and 1.7 too low (MgO), and seven faces' affinities 0.3 and 0.4 eV off on average, and up to 0.9 and 1.2; the surface energy is untested."}, "notes": ["The band edges are the crystal's own, and leave out the face's states in the gap.", "The cut breaks 6.5 Bi–O (2.29 Å) bonds per nm², besides 13.0 Bi–O (2.72 Å) contacts, for the two new faces together.", "The slab is bare and stoichiometric. A learned potential (PET-OMat) chose its cut and starting positions, from which r²SCAN relaxed it, with its middle held. A reconstruction may have been missed.", "The remaining notes are on the crystal's structure and ground state.", "A real form can lie above another if it is made at high pressure or temperature. DFT can also misrank two forms, as r²SCAN puts rutile above anatase, and hcp Co above bcc.", "With spin–orbit coupling a gap in r²SCAN is usually too narrow, so it needn't be nearer the real one than the gap without."], "caution": "The crystal's structure or ground state is in some doubt; see the notes after the results.", "values": {"surface_energy_J_per_m2": 0.59, "ionisation_energy_eV": 5.59, "electron_affinity_eV": 3.19, "ionisation_energy_hse06_eV": 6.1, "electron_affinity_hse06_eV": 2.89, "gap_at_face_eV": 2.26, "empty_surface_states_below_conduction_bottom_eV": 0.15, "tensile_surface_stress_averaged_over_directions_N_per_m": 0.7, "outer_atoms_move_out_from_slab_middle_A": {"Bi": -0.29}}, "structure": {"cell": {"a": 16.205, "b": 3.809, "c": 8.247, "beta": 102.09}, "sites": [["Bi", "4i", 0.167, 0, 0.07], ["Bi", "4i", 0.1798, 0, 0.6034], ["W", "4i", 0.4967, 0, 0.2961], ["O", "4i", 0.0062, 0, 0.6851], ["O", "4i", 0.2318, 0, 0.3647], ["O", "4i", 0.2526, 0, 0.8819], ["O", "4i", 0.3917, 0, 0.1615], ["O", "4i", 0.4219, 0, 0.4898], ["O", "4i", 0.4289, 0, 0.8329]], "relaxed_in": "r²SCAN", "starting_structure": "a calculated one from the Materials Project", "slab": {"atoms": 54, "thickness_A": 24.2, "surface_cell": {"a": 3.81, "b": 8.32, "gamma": 76.8}}}, "ground_state": {"method": "r²SCAN", "program": "dft", "energy_above_hull_meV_per_atom": 22, "magnetic_order": "none"}, "notes_on_the_results": {"notes": ["The values leave out spin–orbit coupling, which takes the crystal's gap from 2.40 to 2.30 eV, and can move both band edges.", "The remaining notes are on the crystal's structure and ground state.", "The crystal lies 22 meV per atom above another structure of this formula, a measured one (COD 2108252) in space group Pca2_1.", "Without spin–orbit coupling, a wide gap in r²SCAN of an oxide of Bi is typically within about 10% of the measured edge of absorption."]}, "run_times": {"this_property": ["The learned potential PET-OMat, first guess at the structure, which DFT may not use (18 atoms): 11 s on 4 vCPUs (AMD EPYC).", "The learned potential PET-OMat, screening and relaxations of candidate slabs, 3 runs (at most 128 atoms): from 2.0 min (1 face) to 14 min (13 faces) on 16 vCPUs (Intel Xeon), summing to 19 min.", "r²SCAN relaxation in a fixed cell, 8 runs (cell with vacuum): from 18 s (36 atoms, 10 k-points, 12 steps) to 1.9 min (162 atoms, 2 k-points, 10 steps) on 16 vCPUs (AMD EPYC), summing to 6.6 min.", "r²SCAN single point, 7 runs: from 10 s (18 atoms, 54 k-points) to 42 s (36 atoms, 12 k-points, cell with vacuum) on 4 vCPUs (AMD EPYC), summing to 3.2 min.", "r²SCAN single point, 8 runs: from 9 s (18 atoms, 78 k-points) to 64 s (162 atoms, 6 k-points, cell with vacuum) on 16 vCPUs (AMD EPYC), summing to 3.8 min.", "r²SCAN single point with band energies, 4 runs (cell with vacuum): from 31 s (54 atoms, 12 k-points, bands at 24 k-points) to 4.2 min (162 atoms, 6 k-points, bands at 17 k-points) on 16 vCPUs (AMD EPYC), summing to 6.4 min.", "r²SCAN single point with band energies, 2 runs (18 atoms, 36 k-points, bands at 1 k-point): 10 to 11 s each on 4 vCPUs (AMD EPYC).", "HSE06 single point with band energies (18 atoms, 36 k-points, bands at 2 k-points): 27 s on 16 vCPUs (AMD EPYC).", "HSE06 single point, 3 runs (36 atoms, 8 k-points, cell with vacuum): 6.7 to 12 min each on 16 vCPUs (AMD EPYC), summing to 27 min.", "HSE06 single point (108 atoms, 2 k-points, cell with vacuum): 25 min on 32 vCPUs (AMD EPYC).", "Together these used 30 vCPU-hours.", "These runs were for 4 cuts of its faces together."]}}